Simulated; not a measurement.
{"title": "A matched pair for the selective deposition of Mo: MoO₂Cl₂, with BuPO₃H₂ as the inhibitor, on oxidised Co and on HfO₂", "precursor": "MoO₂Cl₂ [dichlorodioxomolybdenum]", "inhibitor": "BuPO₃H₂ [butylphosphonic acid]", "co-reactant": "H₂ [hydrogen]", "series": ["Selective deposition: MoO₂Cl₂ [dichlorodioxomolybdenum], after BuPO₃H₂ [butylphosphonic acid], on two surfaces. The first is each member in turn, and the second is amorphous HfO₂ with 6.7 OH per nm²", "Selective deposition: MoO₂Cl₂ [dichlorodioxomolybdenum], after each inhibitor, on two surfaces. The first is wurtzite CoO(0001) with 5.7 bridging OH per nm² (a model of cobalt's native oxide), and the second is amorphous HfO₂ with 6.7 OH per nm²"], "method": "Plane-wave PAW DFT, on periodic slabs. Learned potentials quenched any glass and proposed the poses and paths, and r²SCAN+rVV10 refined the lowest, so it gives the structures, bond lengths and charges. The other functionals' energies are single points on those structures, with hybrids only where the slab has a gap. A lower pose or path may exist, and only a few sorts of first reaction were searched. On a layer those were up to three sorts at what is left of the surface, and one attack on the inhibitor.", "known_errors": "Such calculations failed our test of whether they predict a measured selectivity. A kinetic rule, which we fixed beforehand, turned their energies into a call of growth on one surface, on the other, or with no selectivity. It was right for 22 of 50 published cases (44%), where always saying “no selectivity” is right for 25. Of the 25 selective cases it got 6 and had 3 backwards, and it called 9 of the other 25 selective. Where all the functionals agreed it was right for 19 of 38. On 24 further cases it got 11, as does that same guess. This tests the slabs, the energies and that rule together, and says nothing of any one energy's accuracy. The simpler comparisons of rates that are given here weren't tested themselves, and neither they nor the methods' agreement should be read as a forecast of whether or where a film grows. Each surface is one small, ideal patch, which is taken to stay as it is. A rate is that of the most reactive site that was found, however scarce, so a face with few such sites can seem as reactive as one with many. Steps, grain boundaries, dirt, later reactions, the precursor's decomposition in the gas and the growth of nuclei are left out, so a ratio of first steps' rates isn't a film's selectivity. This method's transition states missed our check against measurements: r²SCAN+rVV10 put 18 of 19, mostly of small molecules on silicon and metals, lower against the gas than experiments do, and was off by 0.38 eV on average (76% of their mean size, or 3.7 decades in a rate at 250 °C), and rev-vdW-DF2 by 0.30 eV (59%). A second check judged r²SCAN+rVV10's mean errors by pass marks that we fixed beforehand. Its measurements are mostly of small molecules, and its desorptions mostly of weakly bound ones, near 200 K. The 55 free-energy barriers to desorption from metals were 22% off, mostly too high, which passes, but is no better than guessing one value for all (rev-vdW-DF2 was 30% off, mostly too low, and misses). Without Au and Ag r²SCAN+rVV10's error is 32%, which would miss. The 31 on bare oxides and graphite were 18% off, which passes (rev-vdW-DF2 was 29% off, and misses). The 20 prefactors of desorption were 1.5 decades off, mostly too high, which only just passes, but is no better than guessing one value for all. The 16 free-energy barriers to a first reaction on metals were 26% off, mostly too low, which misses (rev-vdW-DF2 was 26% off, mostly too low, and misses). The 14 free-energy barriers to a layer's decomposition on metals were 51% off, mostly too high, which misses, and is no better than guessing one value for all (rev-vdW-DF2 was 50% off, and misses). The worst was four times too high, in a perfect layer that left its fragments no free site, and 3 more layers gave no value. The 10 chances that a precursor reacts at a collision were 4.2 decades off, too high in 8, which misses, and is no better than guessing one value for all (rev-vdW-DF2 was 4.0 decades off, too high in 8, and misses). About half of those references are our estimates from the dose that saturates a face, whereas the calculation is for its best site. The 12 chances that H₂ or CH₄ reacts at a collision with a metal were 1.6 decades off, too high in 12, which passes (rev-vdW-DF2 was 1.0 decades off, too high in 10, and passes). The 43 full layers' densities were 27% off, which misses. On metals the outcome was right for 42 of 43 molecules that react on heating, and 18 of 27 that leave whole, which misses. Another 5 of its slowest cases hadn't ended. No rate was checked for a precursor of Mo, Ru or Hf, on a native oxide, or for any precursor on a layer. On the cobalt oxide, rev-vdW-DF2 and optB88-vdW nearly close the slab's gap (to 0.1 and 0.2 eV, against 0.9 in r²SCAN+rVV10 and 2.6 in HSE06-D3(BJ)), so their values there deserve less trust. For two layers' loss by heat they put the products 0.4 to 1.1 eV (18 to 36%) below r²SCAN+rVV10's, where HSE06-D3(BJ) put them 0.3 eV above.", "definitions": "Energies are electronic ones, in eV, with no zero-point term. A binding energy, a top and a reaction energy count from the surface and the molecule apart, and are negative where they lie lower. A reaction's top is its highest saddle, or what stands in for one, and its products may lie higher still. Its barrier is that top above the whole molecule's bound state, as it's given. No barrier was searched between that state and the gas or a path's start, so the desorption barrier is taken as the binding's size. A reaction's values are those of the site where its path was followed, and its product may lie lower at another. A table of the fastest reaction's rates takes each method's own fastest at each temperature. But on a layer each reaction's way in from the gas was followed too, and gives the top where it's the harder step. A layer's loss counts from the intact layer, with any co-reactant apart. It's that of one of the better-held molecules, so a weaker one may go sooner, and the last ones later. A method that has no value for it is given r²SCAN+rVV10's in the fates. Those and the uptakes are a freshly dosed layer's, before any co-reactant. A star marks what is bound to the surface, and ·H a molecule or ligand that has taken up a hydrogen.", "rates": {"about": "Rates are by transition-state theory, from each named method's energies on r²SCAN+rVV10's structures, with a value for each temperature. The spread is the range of the methods' logarithms. rev-vdW-DF2 and optB88-vdW are close kin, so their agreement shows little. Gases are ideal, with their translation, rigid rotation, symmetry number and spin. Calculated vibrations are r²SCAN+rVV10's harmonic ones, of the whole molecule and of the surface's light atoms that it engages. A small imaginary one counts as real, and any under 50 cm⁻¹ is raised to that. Vibrations from the clean face are r²SCAN+rVV10's harmonic ones for the same sort of state without the inhibitor, so they leave out any entropy that crowding takes. Estimated vibrations come from a rule of ours, which turns a gas's rigid motions into soft vibrations and is fitted to calculated ones, so their prefactors are only typical ones. On 919 calculated states, most of them outside that fit, it misses the free energy's thermal part by 12% on average (about 13-fold in a rate at 280 °C), and by far more with bulky ligands, so it's shifted to match a like calculated state where there is one. Every site is taken to cover 0.2 nm², to match the calculated one, to ignore its neighbours and to trap each molecule that strikes it while it's empty. Desorption follows from that by detailed balance. “At once” marks a constant over kT/h, about 10¹³ s⁻¹, where this theory fails and no spread is given. A reaction's rate is how fast an unreacted site is converted for good, if that were its only reaction. A product can fall back until its by-product leaves, or until a further step uses it up, which is assumed to take a second. Only the time that a site spends unreacted is counted, so a rate can exceed that step's. A reaction with no barrier, whose product lies below the bound molecule, is taken straight from the gas, with no wait as that molecule, so its rate is an upper limit. A layer's group that leaves as a molecule counts as lost only once it's in the gas. The rate includes the wait for a molecule, so it can't exceed the collisions, and methods that all reach that limit may still differ on the barrier. Tunnelling, other conformers and a weakly bound molecule's free gliding are left out, so the spread isn't the whole error. These are single steps on an ideal face, and not rates of growth.", "celsius": [250, 400, 550], "pressures_Pa": {"precursor": 10, "inhibitor": 100, "co-reactant": 100}}, "surfaces": {"oxidised Co": {"is": "wurtzite CoO(0001) with 5.7 bridging OH per nm² (a model of cobalt's native oxide)", "note": "A real native oxide is disordered, has the metal beneath it, and is closer to Co(OH)₂ and rock-salt CoO, whose Co has six bonds. Wurtzite stands in for those because a rock-salt slab had several orbital states within about 0.1 eV, between which repeated runs differed. No Hubbard U is applied to Co.", "slab's_band_edges_from_the_vacuum_eV": {"r²SCAN+rVV10": {"highest_filled": -4.19, "lowest_empty": -3.25}, "HSE06-D3(BJ)": {"highest_filled": -5.26, "lowest_empty": -2.65}}}, "HfO₂": {"is": "amorphous HfO₂ with 6.7 OH per nm²", "note": "This is one patch of 1.2 nm² of one glass, whose sites differ from each other and from other patches'.", "slab's_band_edges_from_the_vacuum_eV": {"r²SCAN+rVV10": {"highest_filled": -5.69, "lowest_empty": -1.4}, "HSE06-D3(BJ)": {"highest_filled": -6.39, "lowest_empty": -1.07}}}}, "precursor_on_the_clean_surfaces": {"oxidised Co": {"cell": "1.40 nm², 120 atoms before the gas, 1×1 k-points and 540 eV", "doubts": ["Some of these results are doubtful; see the notes after them."], "whole_molecule": {"held_by": "1 bond between its Mo and the face's O, 1 bond between its O and the face's Co, 1 bond between its Cl and the face's Co and 1 hydrogen bond between its O and the face's H", "shortest_distances_Å": {"its Mo to the face's O": 1.79, "its O to the face's Co": 1.95, "its Cl to the face's Co": 2.32}, "its_most_stretched_bond": "Mo–Cl, by 17%", "bader_charge_of_the_bound_molecule_e": -0.59, "binding_energy_eV": {"r²SCAN+rVV10": -3.09, "rev-vdW-DF2": -2.64, "optB88-vdW": -2.84, "HSE06-D3(BJ)": -3.09, "spread": "0.45 eV (15%)"}, "vibrations": "calculated", "desorption": {"log10_prefactor_per_second_at_400_C": 17.4, "log10_rate_constant_per_second": {"r²SCAN+rVV10": [-11.1, -4.7, -0.7], "rev-vdW-DF2": [-6.7, -1.3, 2.1], "optB88-vdW": [-8.7, -2.9, 0.8], "HSE06-D3(BJ)": [-11.1, -4.7, -0.7], "spread": [4.4, 3.4, 2.8]}}}, "fastest_reaction_by_r²SCAN+rVV10_at_400_C": {"equation": "O–H* + MoO₂Cl₂ → O–MoO₂Cl* + HCl", "doubts": ["Some of these results are doubtful; see the notes after them."], "sort": "exchange of its Cl with the face's O–H", "lengths_at_its_top_Å": {"O–H, parting": 1.01, "H–Cl, forming": 1.84, "Mo–O, forming": 2.09}, "reaction_energy_with_the_by_product_in_the_gas_eV": {"r²SCAN+rVV10": -1.49, "rev-vdW-DF2": -1.23, "optB88-vdW": -1.36, "HSE06-D3(BJ)": -1.5, "spread": "0.27 eV (18%)"}, "the_same_with_the_product_settled_to_a_lower_form_which_the_rates_do_not_use_eV": {"r²SCAN+rVV10": -1.61, "rev-vdW-DF2": -1.3, "optB88-vdW": -1.44, "HSE06-D3(BJ)": -1.61, "spread": "0.31 eV (19%)"}, "vibrations": "calculated", "log10_prefactor_per_second_at_400_C": 12.1, "notes_on_the_results": {"doubts": ["Another proposed path, which might be lower, came to nothing in DFT."]}}, "other_reactions": [{"equation": "MoO₂Cl₂ → MoO₂Cl* + Cl* (one of its paths)", "no_result": "DFT followed it, but its top, its product or its rate was unsound, so its values are left out. As calculated it wasn't clearly faster than those that are given, though it might be."}, {"equation": "MoO₂Cl₂ → MoO₂Cl* + Cl* (one of its paths)", "r²SCAN+rVV10": {"reaction_energy_eV": -3.1}, "notes_on_the_results": {"doubts": ["At 400 °C its product mostly falls back."]}}], "notes_on_the_results": {"doubts": ["The face has rearranged under the bound molecule, in that 2 of its Co–O and 1 of its O–H bonds parted. The binding includes that, and no barrier to it was searched for."]}}, "HfO₂": {"cell": "1.19 nm², 105 atoms before the gas, 1×1 k-points and 540 eV", "doubts": ["Some of these results are doubtful; see the notes after them."], "whole_molecule": {"held_by": "2 bonds between its Mo and the face's O, 1 bond between its O and the face's Hf, 1 hydrogen bond between its Cl and the face's H and 1 hydrogen bond between its O and the face's H", "shortest_distances_Å": {"its Mo to the face's O": 2.07, "its O to the face's Hf": 2.21, "its Cl to the face's H": 2.14}, "its_most_stretched_bond": "Mo–Cl, by 9%", "bader_charge_of_the_bound_molecule_e": -0.22, "binding_energy_eV": {"r²SCAN+rVV10": -1.92, "rev-vdW-DF2": -1.5, "optB88-vdW": -1.7, "HSE06-D3(BJ)": -1.88, "ωB97M-V": -1.86, "spread": "0.42 eV (22%)"}, "vibrations": "calculated", "desorption": {"log10_prefactor_per_second_at_400_C": 18.1, "log10_rate_constant_per_second": {"r²SCAN+rVV10": [0.8, 4.7, 7.1], "rev-vdW-DF2": [4.8, 7.8, 9.7], "optB88-vdW": [3.0, 6.4, 8.5], "HSE06-D3(BJ)": [1.3, 5.0, 7.4], "ωB97M-V": [1.4, 5.1, 7.5], "spread": [4.0, 3.1, 2.6]}}}, "fastest_reaction_by_r²SCAN+rVV10_at_400_C": {"equation": "O–H* + MoO₂Cl₂ → O–MoO₂Cl* + HCl", "doubts": ["Some of these results are doubtful; see the notes after them."], "sort": "exchange of its Cl with the face's O–H", "lengths_at_its_top_Å": {"O–H, parting": 1.37, "H–Cl, forming": 1.44, "Mo–O, forming": 1.89}, "reaction_energy_with_the_by_product_in_the_gas_eV": {"r²SCAN+rVV10": -1.02, "rev-vdW-DF2": -0.77, "optB88-vdW": -0.89, "ωB97M-V": -1.01}, "the_same_with_the_product_settled_to_a_lower_form_which_the_rates_do_not_use_eV": {"r²SCAN+rVV10": -1.22, "rev-vdW-DF2": -0.93, "optB88-vdW": -1.05, "HSE06-D3(BJ)": -1.31, "ωB97M-V": -1.21, "spread": "0.38 eV (31%)"}, "desorption_barrier_of_the_by_product_eV": {"r²SCAN+rVV10": 0.36, "rev-vdW-DF2": 0.33, "optB88-vdW": 0.36, "HSE06-D3(BJ)": 0.38, "ωB97M-V": 0.28, "spread": "0.10 eV (28%)"}, "vibrations": "calculated", "log10_prefactor_per_second_at_400_C": 12.4, "notes_on_the_results": {"doubts": ["An approximate top stands in for its transition state, so its rate is rough.", "Its top is a saddle that a separate search of ours found, and wasn't converged again here."]}}, "other_reactions": [{"equation": "MoO₂Cl₂ → MoO₂Cl* + Cl*", "doubts": ["Some of these results are doubtful; see the notes after them."], "r²SCAN+rVV10": {"reaction_energy_eV": -1.87}, "notes_on_the_results": {"doubts": ["At 400 °C its product mostly falls back.", "One of its bonds parts where no saddle was located, so its saddle is that of another stage.", "Its saddle is very loose, or another motion's."]}}, {"equation": "O–H* + MoO₂Cl₂ → O–MoOCl₂(OH)*", "doubts": ["Some of these results are doubtful; see the notes after them."], "r²SCAN+rVV10": {"reaction_energy_eV": -1.96}, "notes_on_the_results": {"doubts": ["At 400 °C its product mostly falls back.", "Its reaction energy is that of a lower form of the product, to which no way was calculated."]}}], "notes_on_the_results": {"doubts": ["D3's coefficients for Mo switch near these structures, by a step of about 0.09 eV for each such atom, so HSE06-D3(BJ)'s values are less sure."]}}}, "inhibitor_on_the_clean_surfaces": {"oxidised Co": {"cell": "1.40 nm², 120 atoms before the gas, 1×1 k-points and 540 eV", "whole_molecule": {"held_by": "2 bonds between its O and the face's Co, 2 hydrogen bonds between its H and the face's O and 1 hydrogen bond between its O and the face's H", "shortest_distances_Å": {"its O to the face's Co": 2.18, "its H to the face's O": 1.42, "its O to the face's H": 2.2}, "its_most_stretched_bond": "O–H, by 12%", "bader_charge_of_the_bound_molecule_e": -0.08, "binding_energy_eV": {"r²SCAN+rVV10": -2.22, "rev-vdW-DF2": -1.75, "optB88-vdW": -1.98, "HSE06-D3(BJ)": -2.17, "spread": "0.47 eV (21%)"}, "vibrations": "calculated", "desorption": {"log10_prefactor_per_second_at_400_C": 20.8, "log10_rate_constant_per_second": {"r²SCAN+rVV10": [-0.5, 4.3, 7.2], "rev-vdW-DF2": [4.0, 7.8, 10.1], "optB88-vdW": [6.0, 8.7], "HSE06-D3(BJ)": [0.0, 4.6, 7.6]}}}, "fastest_reaction_by_r²SCAN+rVV10_at_400_C": {"equation": "OH* + BuPO₃H₂ → O₂P(OH)Bu* + H₂O", "doubts": ["Some of these results are doubtful; see the notes after them."], "sort": "condensation of its O–H with the face's O–H group", "the_same_with_the_product_settled_to_a_lower_form_which_the_rates_do_not_use_eV": {"r²SCAN+rVV10": -1.55, "rev-vdW-DF2": -1.3, "optB88-vdW": -1.49, "HSE06-D3(BJ)": -1.67, "spread": "0.37 eV (24%)"}, "vibrations": "calculated and estimated", "notes_on_the_results": {"doubts": ["No barrier was found on the path to its product, so its rate is an upper limit."]}}, "log10_rate_of_the_fastest_reaction_per_site_per_second": {"r²SCAN+rVV10": [5.3], "rev-vdW-DF2": [5.3], "optB88-vdW": [5.3], "HSE06-D3(BJ)": [5.3]}, "other_reactions": [{"equation": "BuPO₃H₂ → O₂P(OH)Bu* + H*, by O–H scission", "doubts": ["Some of these results are doubtful; see the notes after them."], "notes_on_the_results": {"doubts": ["No barrier was found.", "Its reaction energy is that of a lower form of the product, to which no way was calculated."]}}]}, "HfO₂": {"cell": "1.19 nm², 105 atoms before the gas, 1×1 k-points and 540 eV", "whole_molecule": {"held_by": "1 bond between its O and the face's Hf and 2 hydrogen bonds between its H and the face's O", "shortest_distances_Å": {"its O to the face's Hf": 2.17, "its H to the face's O": 1.44}, "its_most_stretched_bond": "O–H, by 10%", "bader_charge_of_the_bound_molecule_e": -0.06, "binding_energy_eV": {"r²SCAN+rVV10": -2.2, "rev-vdW-DF2": -1.91, "optB88-vdW": -2.15, "HSE06-D3(BJ)": -2.32, "ωB97M-V": -2.15, "spread": "0.41 eV (19%)"}, "vibrations": "calculated", "desorption": {"log10_prefactor_per_second_at_400_C": 20.7, "log10_rate_constant_per_second": {"r²SCAN+rVV10": [-0.3, 4.4, 7.3], "rev-vdW-DF2": [2.5, 6.5, 9.1], "optB88-vdW": [0.1, 4.7, 7.6], "HSE06-D3(BJ)": [-1.5, 3.4, 6.6], "ωB97M-V": [0.2, 4.8, 7.6], "spread": [4.0, 3.1, 2.5]}}}, "fastest_reaction_by_r²SCAN+rVV10_at_400_C": {"equation": "OH* + BuPO₃H₂ → O₂P(OH)Bu* + H₂O", "doubts": ["Some of these results are doubtful; see the notes after them."], "sort": "condensation of its O–H with the face's O–H group", "lengths_at_its_top_Å": {"O–H, parting": 1.61, "H–O, forming": 0.99, "Hf–O, forming": 2.83}, "barrier_eV": {"r²SCAN+rVV10": 0.11, "rev-vdW-DF2": 0.13, "optB88-vdW": 0.13, "HSE06-D3(BJ)": 0.15, "ωB97M-V": 0.07, "spread": "0.08 eV (73%)"}, "top_eV": {"r²SCAN+rVV10": -2.09, "rev-vdW-DF2": -1.78, "optB88-vdW": -2.03, "HSE06-D3(BJ)": -2.18, "ωB97M-V": -2.08, "spread": "0.40 eV (19%)"}, "vibrations": "calculated and estimated", "log10_prefactor_per_second_at_400_C": 12.7, "notes_on_the_results": {"doubts": ["Another proposed path, which might be lower, came to nothing in DFT.", "One of its bonds parts where no saddle was located, so its saddle is that of another stage."]}}, "log10_rate_of_the_fastest_reaction_per_site_per_second": {"r²SCAN+rVV10": [5.3], "rev-vdW-DF2": [5.3], "optB88-vdW": [5.3], "HSE06-D3(BJ)": [5.3], "ωB97M-V": [5.3]}, "other_reactions": [{"equation": "BuPO₃H₂ → PC₄H₁₀O₃* + H*", "notes_on_the_results": {"doubts": ["No barrier was found.", "At 400 °C its product mostly falls back."]}}, {"equation": "BuPO₃H₂ → O₂P(OH)Bu* + H*, by O–H scission", "doubts": ["Some of these results are doubtful; see the notes after them."], "r²SCAN+rVV10": {"top_eV": -2.2}, "notes_on_the_results": {"doubts": ["At 400 °C its product mostly falls back.", "Another proposed path, which might be lower, came to nothing in DFT."]}}]}}, "inhibitor_layers": {"oxidised Co": {"form": "a layer of PC₄H₁₀O₃ and H from BuPO₃H₂, held by O–Co bonds (BuPO₃H₂ → PC₄H₁₀O₃* + H*)", "doubts": ["Some of these results are doubtful; see the notes after them."], "molecules_in_the_cell": 4, "molecules_per_nm2": 2.8, "height_Å": 6.7, "bonds_to_the_face": {"O–Co": {"for_each_molecule": 2.5, "mean_Å": 2.04}}, "hydrogen_bonds": {"the face's O–H to its O": {"for_each_molecule": 3.5, "mean_Å": 1.71}, "its O–H to the face's O": {"for_each_molecule": 0.2, "mean_Å": 1.76}}, "share_of_the_face_hidden_from_above": 0.88, "widest_opening_from_above_Å": 1.6, "widest_opening_with_one_missing_Å": 4.4, "face's_protons_left_in_the_cell": {"O–H": 15}, "energy_of_adding_the_first_eV": {"r²SCAN+rVV10": -3.22, "rev-vdW-DF2": -2.78, "optB88-vdW": -3.01, "HSE06-D3(BJ)": -3.38, "spread": "0.60 eV (19%)"}, "loss_by_heat": {"equation": "C₄H₉O₃P* + H* → C₄H₁₀ + O₃P*", "doubts": ["Some of these results are doubtful; see the notes after them."], "reaction_energy_with_the_by_product_in_the_gas_eV": {"r²SCAN+rVV10": 2.42, "rev-vdW-DF2": 1.68, "optB88-vdW": 1.87, "HSE06-D3(BJ)": 4.14, "spread": "2.46 eV (102%)"}, "vibrations": "calculated", "notes_on_the_results": {"doubts": ["The layer is crowded, in that its weakest molecule gains 0.6 eV less than a lone one in r²SCAN+rVV10. Any one molecule's loss can relieve that, so a fast loss may only thin the layer."]}}, "loss_by_H₂": {"equation": "C₄H₉O₃P* + H* + H₂ → BuPO₃H₂ + H* (one of its paths)", "doubts": ["Some of these results are doubtful; see the notes after them."], "note": "In r²SCAN+rVV10 its top is crossed far faster than this, and the rate is set by the escape of what leaves.", "reaction_energy_with_the_by_product_adsorbed_eV": {"r²SCAN+rVV10": 1.15, "rev-vdW-DF2": 0.85, "optB88-vdW": 0.91, "HSE06-D3(BJ)": 1.25, "spread": "0.40 eV (35%)"}, "reaction_energy_with_the_by_product_in_the_gas_eV": {"r²SCAN+rVV10": 3.26, "rev-vdW-DF2": 2.32, "optB88-vdW": 2.73, "HSE06-D3(BJ)": 3.37, "spread": "1.05 eV (32%)"}, "vibrations": "calculated", "notes_on_the_results": {"doubts": ["The layer is crowded, in that its weakest molecule gains 0.6 eV less than a lone one in r²SCAN+rVV10. Any one molecule's loss can relieve that, so a fast loss may only thin the layer."]}}, "notes_on_the_results": {"doubts": ["A proton moved as the first molecule relaxed, so that its energy is that of PC₄H₉O₃, and not quite its equation's.", "The layer with a hole lies 0.5 eV above the best packing of as many molecules, and one of its face's atoms is 1.9 Å from its place on the clean face. So the hole may be more reactive than a site that was never filled."]}}, "HfO₂": {"form": "a layer of PC₄H₁₀O₃ from BuPO₃H₂, held by O–Hf bonds, in place of some of the face's OH (BuPO₃H₂ + OH* → PC₄H₁₀O₃* + H₂O)", "doubts": ["Some of these results are doubtful; see the notes after them."], "molecules_in_the_cell": 4, "molecules_per_nm2": 3.3, "height_Å": 5.4, "bonds_to_the_face": {"O–Hf": {"for_each_molecule": 2.0, "mean_Å": 2.19}}, "hydrogen_bonds": {"the face's O–H to its O": {"for_each_molecule": 0.5, "mean_Å": 2.08}, "its O–H to the face's O": {"for_each_molecule": 0.5, "mean_Å": 1.73}}, "share_of_the_face_hidden_from_above": 0.93, "widest_opening_from_above_Å": 1.6, "widest_opening_with_one_missing_Å": 3.3, "face's_protons_left_in_the_cell": {"O–H": 4}, "energy_of_adding_the_first_eV": {"r²SCAN+rVV10": -2.15, "rev-vdW-DF2": -1.81, "optB88-vdW": -2.03, "HSE06-D3(BJ)": -2.25, "ωB97M-V": -2.28, "spread": "0.47 eV (22%)"}, "loss_by_heat": {"equation": "C₄H₁₀O₃P* + H* → BuPO₃H₂", "doubts": ["Some of these results are doubtful; see the notes after them."], "note": "In r²SCAN+rVV10 its top is crossed far faster than this, and the rate is set by the escape of what leaves.", "reaction_energy_with_the_by_product_in_the_gas_eV": {"r²SCAN+rVV10": 4.0, "rev-vdW-DF2": 3.52, "optB88-vdW": 3.91, "HSE06-D3(BJ)": 4.0, "ωB97M-V": 4.18, "spread": "0.66 eV (16%)"}, "vibrations": "calculated and estimated", "notes_on_the_results": {"doubts": ["Its top has no imaginary vibration among the atoms that were moved, so it's very flat, or needs more of the face to move.", "The layer is crowded, in that its weakest molecule gains up to 0.8 eV less than a lone one in r²SCAN+rVV10. Any one molecule's loss can relieve that, so a fast loss may only thin the layer."]}}, "loss_by_H₂": {"equation": "C₄H₁₀O₃P* + H₂ → BuPO₃H₂ + H*", "doubts": ["Some of these results are doubtful; see the notes after them."], "reaction_energy_with_the_by_product_in_the_gas_eV": {"r²SCAN+rVV10": 3.77, "rev-vdW-DF2": 3.45, "optB88-vdW": 3.79, "HSE06-D3(BJ)": 3.72, "ωB97M-V": 3.8, "spread": "0.35 eV (9%)"}, "vibrations": "calculated", "notes_on_the_results": {"doubts": ["The layer is crowded, in that its weakest molecule gains up to 0.8 eV less than a lone one in r²SCAN+rVV10. Any one molecule's loss can relieve that, so a fast loss may only thin the layer."]}}, "notes_on_the_results": {"doubts": ["A proton moved as the first molecule relaxed, so that its energy is that of PC₄H₉O₃, and not quite its equation's.", "Its first molecule's energy is -2.15 eV in r²SCAN+rVV10, where the separate calculation of its reactions on the clean face gave -1.65, at another site or in another pose or cell."]}}}, "precursor_on_a_full_layer": {"oxidised Co": {"note": "These take the layer as given, though r²SCAN+rVV10 doesn't show it to stay at 550 °C.", "cell": "1.40 nm², with 196 atoms in the slab and its layer, 1×1 k-points and a cutoff of 540 eV", "doubts": ["Some of these results are doubtful; see the notes after them."], "whole_molecule": {"held_by": "bonding of its Mo to an inhibitor's O and hydrogen bonding of its O to an inhibitor's H", "shortest_distances_Å": {"its O to an inhibitor's H": 1.71, "its Mo to an inhibitor's O": 2.11}, "height_of_its_Mo_above_the_undisturbed_layer's_highest_heavy_atom_Å": -2.2, "bader_charge_of_the_bound_molecule_e": -0.17, "binding_energy_eV": {"r²SCAN+rVV10": -1.14, "rev-vdW-DF2": -0.9, "optB88-vdW": -1.24, "HSE06-D3(BJ)": -1.28, "spread": "0.38 eV (33%)"}, "vibrations": "estimated", "desorption": {"log10_prefactor_per_second_at_400_C": 19.0, "log10_rate_constant_per_second": {"r²SCAN+rVV10": [7.9, 10.4, 12.0], "rev-vdW-DF2": [10.2, 12.2, "at once"], "optB88-vdW": [6.9, 9.6, 11.3], "HSE06-D3(BJ)": [6.5, 9.3, 11.1], "spread": [3.7, 2.9, null]}}}, "fastest_reaction_by_r²SCAN+rVV10_at_400_C": {"equation": "O–H* + MoO₂Cl₂ → O–MoO₂Cl* + HCl", "doubts": ["Some of these results are doubtful; see the notes after them."], "sort": "exchange of its Cl with the face's O–H", "lengths_at_its_top_Å": {"O–H, parting": 1.04, "H–Cl, forming": 1.77, "Mo–O, forming": 2.14}, "reaction_energy_with_the_by_product_in_the_gas_eV": {"r²SCAN+rVV10": -0.08, "rev-vdW-DF2": -0.27, "optB88-vdW": -0.49, "HSE06-D3(BJ)": -0.07, "spread": "0.42 eV"}, "desorption_barrier_of_the_by_product_eV": {"r²SCAN+rVV10": 0.49, "rev-vdW-DF2": 0.45, "optB88-vdW": 0.51, "HSE06-D3(BJ)": 0.44, "spread": "0.07 eV (14%)"}, "vibrations": "calculated and from the clean face and estimated", "log10_prefactor_per_second_at_400_C": 13.2, "notes_on_the_results": {"doubts": ["Its saddle wasn't followed down to the reactants and the products.", "In r²SCAN+rVV10 the precursor's Mo has a moment of 0.8 in the reaction's top, against 0.0 in the gas, and the cell's gap has closed. So it has probably traded an electron with the face, which semilocal functionals make too easy.", "Other bonds changed too, or an inhibitor was pushed up, and the energies include that."]}}, "other_reactions": [{"equation": "MoO₂Cl₂ → MoO₂Cl* + Cl*", "doubts": ["Some of these results are doubtful; see the notes after them."], "notes_on_the_results": {"doubts": ["At 400 °C its product mostly falls back.", "Other bonds changed too, or an inhibitor was pushed up, and the energies include that."]}}, {"equation": "[C₄H₉O₃P]H* + MoO₂Cl₂ → [C₄H₉O₃P]MoOCl₂(OH)*, where the inhibitor's group is in square brackets", "doubts": ["Some of these results are doubtful; see the notes after them."], "r²SCAN+rVV10": {"reaction_energy_eV": -1.12}, "notes_on_the_results": {"doubts": ["At 400 °C its product mostly falls back.", "Its product's acid group has another O that could also bond to the Mo. That chelate wasn't searched for, and may be lower.", "Other bonds changed too, or an inhibitor was pushed up, and the energies include that."]}}], "notes_on_the_results": {"doubts": ["Other bonds changed too, or an inhibitor was pushed up, and the energies include that."]}}, "HfO₂": {"cell": "1.19 nm², with 169 atoms in the slab and its layer, 1×1 k-points and a cutoff of 540 eV", "doubts": ["Some of these results are doubtful; see the notes after them."], "not_searched": ["The clean face's reaction O–H* + MoO₂Cl₂ → O–MoOCl₂(OH)* wasn't searched here."], "whole_molecule": {"held_by": "bonding of its Mo to an inhibitor's O and hydrogen bonding of its O to an inhibitor's H", "shortest_distances_Å": {"its O to an inhibitor's H": 2.0, "its Mo to an inhibitor's O": 2.16}, "height_of_its_Mo_above_the_undisturbed_layer's_highest_heavy_atom_Å": -1.2, "bader_charge_of_the_bound_molecule_e": -0.13, "binding_energy_eV": {"r²SCAN+rVV10": -0.76, "rev-vdW-DF2": -0.51, "optB88-vdW": -0.77, "HSE06-D3(BJ)": -0.82, "ωB97M-V": -0.84, "spread": "0.33 eV (43%)"}, "vibrations": "estimated", "desorption": {"log10_prefactor_per_second_at_400_C": 17.8, "log10_rate_constant_per_second": {"r²SCAN+rVV10": [11.2, 12.7, "at once"], "rev-vdW-DF2": ["at once", "at once", "at once"], "optB88-vdW": [11.1, 12.6, "at once"], "HSE06-D3(BJ)": [10.7, 12.3, "at once"], "ωB97M-V": [10.5, 12.1, 13.2]}}}, "fastest_reaction_by_r²SCAN+rVV10_at_400_C": {"equation": "[C₄H₉O₃P]H* + MoO₂Cl₂ → [C₄H₉O₃P]MoO₂Cl* + HCl, where the inhibitor's group is in square brackets", "doubts": ["Some of these results are doubtful; see the notes after them."], "sort": "an attack at the inhibitor's own O–H", "lengths_at_its_top_Å": {"O–H, parting": 1.25, "H–Cl, forming": 1.52, "Mo–O, forming": 2.15}, "reaction_energy_with_the_by_product_in_the_gas_eV": {"r²SCAN+rVV10": -0.01, "rev-vdW-DF2": 0.14, "optB88-vdW": -0.05, "HSE06-D3(BJ)": -0.13, "ωB97M-V": -0.23, "spread": "0.37 eV"}, "desorption_barrier_of_the_by_product_eV": {"rev-vdW-DF2": 0.29, "optB88-vdW": 0.34, "ωB97M-V": 0.26}, "vibrations": "calculated and estimated", "log10_prefactor_per_second_at_400_C": 13.3, "notes_on_the_results": {"doubts": ["Its saddle wasn't followed down to the reactants and the products."]}}, "other_reactions": [{"equation": "O–H* + MoO₂Cl₂ → O–MoO₂Cl* + HCl"}, {"equation": "MoO₂Cl₂ → MoO₂Cl* + Cl*", "doubts": ["Some of these results are doubtful; see the notes after them."], "notes_on_the_results": {"doubts": ["At 400 °C its product mostly falls back.", "Its saddle wasn't followed down to the reactants and the products.", "Other bonds changed too, or an inhibitor was pushed up, and the energies include that."]}}], "notes_on_the_results": {"doubts": ["A proton of the surface has already moved in the bound state, from which no path was searched, so a barrier from it is an upper limit, and a rate that waits on it a lower one.", "The search met a form of the layer that lies 0.42 eV below the one that it was given, and its energies count from that.", "Other bonds changed too, or an inhibitor was pushed up, and the energies include that.", "D3's coefficients for Mo switch near these structures, by a step of about 0.13 eV for each such atom, so HSE06-D3(BJ)'s values are less sure."]}}}, "precursor_on_a_layer_with_one_molecule_missing": {"oxidised Co": {"note": "These take the layer as given, though r²SCAN+rVV10 doesn't show it to stay at 550 °C.", "cell": "1.40 nm², with 177 atoms in the slab and its layer, 1×1 k-points and a cutoff of 540 eV", "doubts": ["Some of these results are doubtful; see the notes after them."], "whole_molecule": {"held_by": "bonding of its Mo to the face's O, bonding of its O to the face's Co, hydrogen bonding of its Cl to an inhibitor's H and hydrogen bonding of its Cl to the face's H", "shortest_distances_Å": {"its Mo to the face's O": 2.1, "its O to the face's Co": 1.87}, "height_of_its_Mo_above_the_undisturbed_layer's_highest_heavy_atom_Å": -3.7, "bader_charge_of_the_bound_molecule_e": -0.32, "binding_energy_eV": {"r²SCAN+rVV10": -2.2, "rev-vdW-DF2": -1.83, "optB88-vdW": -2.11, "HSE06-D3(BJ)": -2.14, "spread": "0.37 eV (17%)"}, "vibrations": "estimated", "desorption": {"log10_prefactor_per_second_at_400_C": 17.7, "log10_rate_constant_per_second": {"r²SCAN+rVV10": [-2.7, 4.7], "rev-vdW-DF2": [0.8, 4.6, 7.0], "optB88-vdW": [2.5, 5.3], "HSE06-D3(BJ)": [-2.1, 2.3, 5.1]}}}, "fastest_reaction_by_r²SCAN+rVV10_at_400_C": {"equation": "O–H* + MoO₂Cl₂ → O–MoO₂Cl* + HCl", "doubts": ["Some of these results are doubtful; see the notes after them."], "sort": "exchange of its Cl with the face's O–H", "lengths_at_its_top_Å": {"O–H, parting": 1.25, "H–Cl, forming": 1.52, "Mo–O, forming": 1.88}, "barrier_eV": {"rev-vdW-DF2": 0.68, "optB88-vdW": 0.72, "HSE06-D3(BJ)": 0.69}, "reaction_energy_with_the_by_product_in_the_gas_eV": {"r²SCAN+rVV10": -1.16, "rev-vdW-DF2": -0.94, "HSE06-D3(BJ)": -1.23}, "desorption_barrier_of_the_by_product_eV": {"r²SCAN+rVV10": 0.41, "rev-vdW-DF2": 0.35, "optB88-vdW": 0.44, "HSE06-D3(BJ)": 0.38, "spread": "0.09 eV (22%)"}, "vibrations": "from the clean face and estimated", "log10_prefactor_per_second_at_400_C": 12.4, "notes_on_the_results": {"doubts": ["Other bonds changed too, or an inhibitor was pushed up, and the energies include that."]}}, "log10_rate_of_the_fastest_reaction_per_site_per_second": {"r²SCAN+rVV10": [4.2, 4.2, 4.1], "rev-vdW-DF2": [4.2, 4.2, 4.1], "optB88-vdW": [4.2, 4.2, 4.1], "HSE06-D3(BJ)": [4.2, 4.2, 4.1], "spread": [0.0, 0.0, 0.0]}, "other_reactions": [{"equation": "MoO₂Cl₂ → MoO₂Cl* + Cl*", "doubts": ["Some of these results are doubtful; see the notes after them."], "r²SCAN+rVV10": {"reaction_energy_eV": -2.36}, "notes_on_the_results": {"doubts": ["At 400 °C its product mostly falls back.", "The search moved inhibitors by up to 2.5 Å across the face, and the energies include that. No barrier to those moves was calculated, so the layer may block more than this shows.", "Other bonds changed too, or an inhibitor was pushed up, and the energies include that."]}}, {"equation": "[C₄H₉O₃P]* + MoO₂Cl₂ → Cl* + [C₄H₉O₃P]MoO₂Cl*, where the inhibitor's group is in square brackets", "doubts": ["Some of these results are doubtful; see the notes after them."], "r²SCAN+rVV10": {"reaction_energy_eV": -1.84}, "notes_on_the_results": {"doubts": ["No barrier was found.", "At 400 °C its product mostly falls back.", "That nothing hinders its way from the gas is the learned potential's finding alone.", "Other bonds changed too, or an inhibitor was pushed up, and the energies include that."]}}, {"equation": "MoO₂Cl₂ → its products* (Mo–Cl parted)", "doubts": ["Some of these results are doubtful; see the notes after them."], "r²SCAN+rVV10": {"reaction_energy_eV": -2.46}, "notes_on_the_results": {"doubts": ["No barrier was found.", "That nothing hinders its way from the gas is the learned potential's finding alone.", "Other bonds changed too, or an inhibitor was pushed up, and the energies include that."]}}], "notes_on_the_results": {"doubts": ["A proton of the surface has already moved in the bound state, from which no path was searched, so a barrier from it is an upper limit, and a rate that waits on it a lower one.", "Other bonds changed too, or an inhibitor was pushed up, and the energies include that."]}}, "HfO₂": {"cell": "1.19 nm², with 153 atoms in the slab and its layer, 1×1 k-points and a cutoff of 540 eV", "doubts": ["Some of these results are doubtful; see the notes after them."], "not_searched": ["The clean face's reaction O–H* + MoO₂Cl₂ → O–MoOCl₂(OH)* wasn't searched here."], "whole_molecule": {"held_by": "bonding of its Mo to an inhibitor's O, bonding of its Mo to the face's O and hydrogen bonding of its Cl to an inhibitor's H", "shortest_distances_Å": {"its Cl to an inhibitor's H": 2.14, "its Mo to the face's O": 2.49, "its Mo to an inhibitor's O": 2.18}, "height_of_its_Mo_above_the_undisturbed_layer's_highest_heavy_atom_Å": -2.3, "bader_charge_of_the_bound_molecule_e": -0.11, "binding_energy_eV": {"optB88-vdW": -1.07, "HSE06-D3(BJ)": -1.26}, "vibrations": "estimated", "desorption": {"log10_prefactor_per_second_at_400_C": 18.1, "log10_rate_constant_per_second": {"r²SCAN+rVV10": [8.1, 10.4, 11.8], "rev-vdW-DF2": [10.8, 12.4, "at once"], "optB88-vdW": [8.4, 10.6, 12.0], "HSE06-D3(BJ)": [6.6, 9.2, 10.8], "spread": [4.2, 3.2, null]}}}, "fastest_reaction_by_r²SCAN+rVV10_at_400_C": {"equation": "O–H* + MoO₂Cl₂ → O–MoO₂Cl* + HCl", "sort": "exchange of its Cl with the face's O–H", "lengths_at_its_top_Å": {"O–H, parting": 1.49, "H–Cl, forming": 1.4, "Mo–O, forming": 2.02}, "barrier_eV": {"r²SCAN+rVV10": 0.87, "rev-vdW-DF2": 0.82, "optB88-vdW": 0.85, "HSE06-D3(BJ)": 0.94, "spread": "0.12 eV (14%)"}, "reaction_energy_with_the_by_product_in_the_gas_eV": {"r²SCAN+rVV10": -0.47, "rev-vdW-DF2": -0.29, "optB88-vdW": -0.45, "HSE06-D3(BJ)": -0.63, "spread": "0.34 eV (72%)"}, "desorption_barrier_of_the_by_product_eV": "The products lie under 0.1 eV higher apart than where the path ended, which may be a strained state.", "vibrations": "calculated and from the clean face and estimated", "log10_prefactor_per_second_at_400_C": 13.2}, "log10_rate_of_the_fastest_reaction_per_site_per_second": {"r²SCAN+rVV10": [1.5, 0.9, 0.6], "rev-vdW-DF2": [-0.8, -0.8, -0.8], "optB88-vdW": [1.3, 0.7, 0.4], "HSE06-D3(BJ)": [2.3, 1.6]}, "other_reactions": [{"equation": "MoO₂Cl₂ → MoO₂Cl* + Cl*", "r²SCAN+rVV10": {"reaction_energy_eV": -1.14}, "notes_on_the_results": {"doubts": ["At 400 °C its product mostly falls back."]}}, {"equation": "[C₄H₉O₃P]H* + MoO₂Cl₂ → [C₄H₉O₃P]MoOCl₂(OH)*, where the inhibitor's group is in square brackets", "r²SCAN+rVV10": {"reaction_energy_eV": -0.92}, "notes_on_the_results": {"doubts": ["At 400 °C its product mostly falls back."]}}], "notes_on_the_results": {"doubts": ["D3's coefficients for Mo switch near these structures, by a step of about 0.11 eV for each such atom, so HSE06-D3(BJ)'s values are less sure."]}}}, "comparison": {"about": "These are calculated steps on ideal slabs, and no forecast of whether or where a film grows, even where the methods agree. A rule that we built on such steps called 22 of 50 published cases of selective deposition rightly (44%), where always saying “no selectivity” gets 25. What follows comes from the same states as the rates above. The precursor's uptake is how often an empty site gains it for at least a second. Where the bound molecule stays that long, every collision is assumed to count, less any that a calculated saddle before that state turns back. Otherwise it's the collisions times the chance of its likeliest reaction that leaves its central atom there. It has a range where a product can fall back or carry that atom off, or where the whole molecule, if it ignored its neighbours, would fill most sites but leaves within a second, as the further step that uses that state up takes a second or no time. Where r²SCAN+rVV10 has a by-product leave within that second, its calculated exit is the further step, and gives no range. By our own criterion the inhibitor stays where a lone molecule takes the layer's form within 100 s at 100 Pa, and then can't return to the gas within a second. A form that loses an H to a metal, or an acidic one to a bare metallic nitride's N or a metal's adsorbed O (whose hop to the metal is assumed), stays instead unless it's over 0.2 eV uphill in free energy, with that H adsorbed or gone as H₂ at 0.1 Pa, and always where we lack the H's energy. The layer is then taken to be complete, unless heat removes one of its molecules, or takes one over the top of a scission on a metal (other than a β hydrogen's), within a second, which may only thin it, and the precursor then has no rate. Nor has it where a form that wouldn't last crosses such a top, or loses one of two fragments other than H, sooner than it returns to the gas. Otherwise, where no form stays the surface is taken to be clean, though a few molecules may still break there, and where only another form does, whose layer wasn't calculated, the precursor has no rate. A layer is full by our own cut-off on what a further molecule gains, and a missing molecule's site is as it was before the inhibitor came. Further bonds, cross-links and reactions of a molecule's leftover ligands are left out, and only a few sorts of loss were searched. A form that has given off a by-product is assumed not to return, though on a hydroxylated oxide it might, by taking a neighbouring OH's proton.", "the_inhibitor's_fate": {"oxidised Co": {"r²SCAN+rVV10": ["stays", "stays, but may thin as its last molecule goes back", "stays in another form"], "rev-vdW-DF2": ["stays, but may thin as its last molecule goes back", "stays in another form", "stays in another form"], "optB88-vdW": ["stays, but may thin as its last molecule goes back", "stays, but may thin as its last molecule goes back", "stays in another form"], "HSE06-D3(BJ)": ["stays", "stays, but may thin as its last molecule goes back", "stays in another form"]}, "HfO₂": {"r²SCAN+rVV10": ["stays", "stays", "stays"], "rev-vdW-DF2": ["stays", "stays", "stays"], "optB88-vdW": ["stays", "stays", "stays"], "HSE06-D3(BJ)": ["stays", "stays", "stays"], "ωB97M-V": ["stays", "stays", "stays"]}}, "log10_of_the_precursor's_uptake_on_oxidised Co_over_that_on_HfO₂": {"without the inhibitor": {"r²SCAN+rVV10": [0.0, 0.0, 0.0], "rev-vdW-DF2": [0.0, 0.0], "optB88-vdW": [0.0, 0.0, 0.0], "HSE06-D3(BJ)": [0.0, 0.0, 0.0]}}, "at_400_C": {"the inhibitor": "By r²SCAN+rVV10, on oxidised Co the inhibitor stays, but may thin as its last molecule goes back, and on HfO₂ it stays. On oxidised Co the layer's form comes from scission of its O–H bond, but a lone molecule mostly reacts by condensation of its O–H with the face's O–H group, from which no way to that form was calculated. On HfO₂ one more molecule would still lower the free energy, by up to 0.7 eV, so a real layer may be denser, and may block better. By rev-vdW-DF2, on oxidised Co it stays in another form.", "without the inhibitor": "By r²SCAN+rVV10, on oxidised Co the precursor binds by 3.1 eV and stays, and is assumed to be taken up at every collision, which is an upper limit, as any barrier on its way in is left out. On oxidised Co the face has to rearrange to reach its bound state. On HfO₂ the precursor is taken up by reacting (O–H* + MoO₂Cl₂ → O–MoO₂Cl* + HCl), at very roughly 10^4 s⁻¹. On HfO₂ the top is approximate, so the rate is rough. Its calculated uptake is within tenfold on the two by all 4 methods. It's over 1 s⁻¹ on both by all 4 methods."}}}